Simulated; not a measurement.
{"formula": "Pb2MnAlO2(BO3)2", "space_group": "P2_1/c", "property": "relaxed structure and formation energy", "method": {"name": "r²SCAN+U (U = 1.7 eV on Mn)", "program": "dft", "known_error": "On oxides and halides with a U in our tests, it missed measured formation enthalpies by 0.03 eV per atom and volumes by 1% on average. Its competing phases and elements may have used any of our builds. Put on one zero, their energies agreed within 0.13 meV per atom in nine of ten, but about one magnetic run in fifty ended in another state."}, "notes": ["A learned potential took the relaxation's first steps, and DFT finished it. No distortion of lower symmetry was looked for, except any that an order of spins or orbitals brings, so the crystal may be unstable against one.", "The values with spin–orbit coupling rest on a further run, with no atom moved and the spins started along c. All the others leave it out. In our tests on four compounds of Pb, formation energies lay 0.12 eV per atom below measured enthalpies on average without the coupling, and 0.03 below with it.", "The hull is built from a list of measured and predicted phases of these elements, in the same method. Most of those were relaxed by a learned potential and then loosely by DFT, which in a few left the potential's cell as it was.", "The energies of the metals with a U, and of O₂, F₂ and Cl₂, each have a shift that is fitted to measured formation enthalpies.", "A label such as O1 counts that element's sites, in the structure's order.", "Our list of phases has no other structure of this formula, so none was compared.", "The relaxed crystal is itself among the listed phases, one from the Materials Project.", "In our tests on oxides, the gap in r²SCAN with a U missed measured ones by 0.5 eV on average, and was about as often too wide as too narrow.", "r²SCAN+U can choose the wrong magnetic order, or give one to a crystal that really has none."], "caution": "Some of these results are doubtful; see the notes after them.", "structure": {"cell": {"a": 5.922, "b": 6.993, "c": 9.924, "beta": 124.27}, "sites": [["Pb", "4e", 0.094, 0.0668, 0.3593], ["Mn", "2a", 0, 0, 0], ["Al", "2b", 0.5, 0, 0], ["B", "4e", 0.5025, 0.7195, 0.2377], ["O", "4e", 0.1484, 0.098, 0.8897], ["O", "4e", 0.2242, 0.1694, 0.1868], ["O", "4e", 0.3685, 0.6653, 0.3092], ["O", "4e", 0.3753, 0.6825, 0.5941]], "relaxed_in": "r²SCAN+U (U = 1.7 eV on Mn)", "before_relaxation": {"source": "a calculated one from the Materials Project", "space_group": "P2_1/c", "cell": {"a": 5.993, "b": 6.982, "c": 10.112, "beta": 124.22}, "sites": [["Pb", "4e", 0.0984, 0.0569, 0.3575], ["Mn", "2a", 0, 0, 0], ["Al", "2b", 0.5, 0, 0], ["B", "4e", 0.4957, 0.7169, 0.2366], ["O", "4e", 0.1527, 0.1016, 0.8925], ["O", "4e", 0.2322, 0.1669, 0.1896], ["O", "4e", 0.3646, 0.6649, 0.3091], ["O", "4e", 0.368, 0.6866, 0.5926]]}}, "values": {"formation_energy_eV_per_atom": -2.372, "energy_above_hull_meV_per_atom": 0, "band_gap_eV": 1.57, "gap_is_direct": false, "least_direct_gap_eV": 1.68, "density_g_per_cm3": 6.32, "volume_Å3_per_atom": 12.13, "magnetic_order": "ferromagnetic", "kind_of_order_is_decided_in_this_method": true, "net_moment_μB_per_formula_unit": 4.0, "formation_energy_with_spin_orbit_eV_per_atom": -2.332, "band_gap_with_spin_orbit_eV": 1.53, "dimensions_of_bonding": 3, "is_polar": false, "nearest_neighbours_Å": {"B–O": 1.36, "Al–O": 1.85, "Mn–O": 1.88, "Pb–O": 2.34}, "neighbours": {"Pb": "4 O at 2.34 to 2.37 Å [PbO₄, all to one side, with angles of 68 to 126°]", "Mn": "6 O (2 at 1.88, 2 at 1.96 and 2 at 2.26 Å) [MnO₆ octahedron, uneven bonds, angles 77 to 103°]", "Al": "6 O (2 at 1.85, 2 at 1.96 and 2 at 1.97 Å) [AlO₆ octahedron, angles 86 to 94°]", "B": "3 O (1 at 1.36, 1 at 1.38 and 1 at 1.39 Å)", "O1": "1 Al at 1.85 Å, 1 Mn at 1.88 Å (Al–O–Mn 105°) and 2 Pb at 2.34 and 2.36 Å", "O2": "1 B at 1.39 Å, 1 Mn at 1.96 Å (B–O–Mn 129°) and 1 Pb at 2.35 Å", "O3": "1 B at 1.38 Å, 1 Al at 1.97 Å (B–O–Al 129°) and 1 Pb at 2.37 Å", "O4": "1 B at 1.36 Å, 1 Al at 1.96 Å (B–O–Al 134°) and 1 Mn at 2.26 Å"}, "shortest_distances_of_other_pairs_Å": {"Mn–Al": 2.96, "Pb–Mn": 3.32, "Pb–Al": 3.34, "Pb–Pb": 3.66}, "lowest_mixture_of_other_formulas": [{"formula": "PbAlO(BO3)", "space_group": "Pbcn", "share_of_atoms": 0.5, "formation_energy_eV_per_atom": -2.619, "structure_is_from": "the Materials Project"}, {"formula": "PbMnO(BO3)", "space_group": "Pnma", "share_of_atoms": 0.5, "formation_energy_eV_per_atom": -2.124, "structure_is_from": "the Materials Project"}], "energy_above_that_mixture_meV_per_atom": -1}, "notes_on_the_results": {"notes": ["Through its 4 O, Pb shares edges with 1 Mn and 1 Al, and corners with 2 Pb (Pb–O–Pb 113°), 1 Mn, 1 Al and 2 B. Through its 6 O, Mn shares edges with 2 Pb and 2 Al, and corners with 2 Pb and 4 B. Through its 6 O, Al shares edges with 2 Pb and 2 Mn, and corners with 2 Pb and 4 B. Through its 3 O, B shares corners with 2 Pb, 2 Mn and 2 Al.", "The formation energy is relative to fcc Pb, Mn's fitted energy, fcc Al, α-rhombohedral B and O₂'s fitted energy.", "Occupations of the d shells' natural orbitals, out of 1 for each spin, with U = 1.7 eV on Mn: Mn, majority 1.00 × 2, 0.99, 0.98, 0.45 and minority 0.26, 0.14, 0.08, 0.06, 0.05.", "The electrons with a U may settle in several states, and this is the lowest that a search found in this cell.", "The band gap is indirect, from Γ to the zone-boundary point k = (0.5, 0, 0). Both edges of the gap belong to the majority spin. The least direct gap within one spin lies at the zone-boundary point k = (0.5, 0, 0). Here k is in the reciprocal axes of the conventional cell."]}, "run_times": {"relaxation_and_ground_state": ["The learned potential PET-OMat, first guess at the structure, which DFT may not use (28 atoms): 11 s on 4 vCPUs (AMD EPYC).", "r²SCAN+U single point, 19 runs (spin-polarised): from 5 s (28 atoms, 36 k-points, light settings) to 1.9 min (112 atoms, 32 k-points) on 16 vCPUs, summing to 8.4 min.", "r²SCAN+U single point, 2 runs (28 atoms, 16 k-points, spin-polarised, light settings): 31 to 32 s each on 4 vCPUs (Intel Xeon).", "r²SCAN+U search for the lowest filling of the orbitals, 2 runs (28 atoms, 8 k-points, spin-polarised, light settings): 32 to 33 s each on 4 vCPUs (Intel Xeon).", "r²SCAN+U relaxation (28 atoms, 36 k-points, spin-polarised, 7 steps): 38 s on 16 vCPUs (Intel Xeon).", "r²SCAN+U single point with band energies, 3 runs (28 atoms, spin-polarised): from 7 s (24 k-points, bands at 19 k-points) to 81 s (128 k-points, bands at 75 k-points) on 16 vCPUs, summing to 2.1 min.", "r²SCAN+U+SOC single point with band energies (28 atoms, 24 k-points, bands at 19 k-points): 29 s on 16 vCPUs (Intel Xeon).", "Together these used 3.3 vCPU-hours."]}}